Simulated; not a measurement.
{"formula": "C16H14ClNO", "space_group": "P2_1", "property": "relaxed structure and formation energy", "method": {"name": "r²SCAN+rVV10", "program": "dft", "known_error": "On molecular and organic crystals with hydrogen in our tests, none with a Hubbard U, it put 14 formation energies 0.1 eV per atom below their measured enthalpies, and made volumes 5% too small, on average. Its competing phases and elements may have used any of our builds. Put on one zero, their energies agreed within 0.13 meV per atom in nine of ten, but about one magnetic run in fifty ended in another state."}, "notes": ["The hull is built from a list of measured and predicted phases of these elements, in the same method. Most of those were relaxed by a learned potential and then loosely by DFT, which in a few left the potential's cell as it was.", "The formation energy leaves out zero-point energy, which matters with so much hydrogen.", "The cohesive energy is relative to free atoms, and not to free molecules.", "An organic compound can lie far above the hull and still keep, since its bonds change only over high barriers.", "The groups are judged by their atoms' distances, and leave out bonds to metals.", "A label such as C1 counts that element's sites, in the structure's order.", "The formation energy is relative to graphite, H₂ molecules, O₂ molecules, N₂ molecules and Cl₂ molecules.", "Our list of phases has no other structure of this formula, so none was compared.", "In a crystal of molecules, the gap in r²SCAN+rVV10 was typically 35 to 45% narrower than by G₀W₀ in our tests."], "structure": {"cell": {"a": 8.823, "b": 7.358, "c": 9.788, "beta": 100.88}, "sites": [["C", "2a", 0.0251, 0, 0.2781], ["C", "2a", 0.0348, 0.6902, 0.6861], ["C", "2a", 0.0359, 0.484, 0.8785], ["C", "2a", 0.0941, 0.3271, 0.3482], ["C", "2a", 0.1091, 0.4721, 0.2601], ["C", "2a", 0.1839, 0.3747, 0.9163], ["C", "2a", 0.2063, 0.3109, 0.4689], ["C", "2a", 0.2314, 0.5933, 0.2901], ["C", "2a", 0.2919, 0.6537, 0.8213], ["C", "2a", 0.3153, 0.4773, 0.8746], ["C", "2a", 0.3267, 0.4342, 0.5033], ["C", "2a", 0.3397, 0.5759, 0.4124], ["C", "2a", 0.4099, 0.7495, 0.7774], ["C", "2a", 0.4178, -0.0005, 0.151], ["C", "2a", 0.4448, 0.1717, 0.2097], ["C", "2a", 0.4627, 0.4024, 0.889], ["H", "2a", 0.0183, 0.3916, 0.664], ["H", "2a", 0.0228, 0.4878, 0.1664], ["H", "2a", 0.0507, 0.9376, 0.0634], ["H", "2a", 0.0978, 0.6811, 0.6001], ["H", "2a", 0.1508, 0.9955, 0.3029], ["H", "2a", 0.1709, 0.2416, 0.8655], ["H", "2a", 0.2084, 0.3493, 0.0284], ["H", "2a", 0.2416, 0.7006, 0.2168], ["H", "2a", 0.303, 0.9416, 0.1347], ["H", "2a", 0.3524, 0.2473, 0.2422], ["H", "2a", 0.3884, 0.8859, 0.7367], ["H", "2a", 0.4083, 0.4193, 0.6002], ["H", "2a", 0.4344, 0.6713, 0.4382], ["H", "2a", 0.4832, 0.2665, 0.9318], ["O", "2a", 0.0726, 0.6702, 0.9216], ["N", "2a", 0.1449, 0.7424, 0.813], ["Cl", "2a", 0.1975, 0.1294, 0.5821]], "relaxed_in": "r²SCAN+rVV10", "before_relaxation": {"source": "a measured one from the Crystallography Open Database", "space_group": "P2_1", "cell": {"a": 8.856, "b": 7.358, "c": 9.962, "beta": 101.62}, "sites": [["C", "2a", 0.0224, 0, 0.275], ["C", "2a", 0.0348, 0.6874, 0.6889], ["C", "2a", 0.0385, 0.4854, 0.8783], ["C", "2a", 0.0933, 0.3244, 0.3468], ["C", "2a", 0.1099, 0.4673, 0.262], ["C", "2a", 0.1858, 0.3785, 0.9168], ["C", "2a", 0.2029, 0.3084, 0.4668], ["C", "2a", 0.2315, 0.5873, 0.2941], ["C", "2a", 0.2917, 0.6538, 0.8221], ["C", "2a", 0.3161, 0.4795, 0.8749], ["C", "2a", 0.3225, 0.4287, 0.5033], ["C", "2a", 0.3362, 0.5695, 0.4157], ["C", "2a", 0.4076, 0.748, 0.7789], ["C", "2a", 0.4219, 0.0002, 0.1528], ["C", "2a", 0.4489, 0.1702, 0.2101], ["C", "2a", 0.4616, 0.4046, 0.8878], ["H", "2a", 0.02, 0.4021, 0.6752], ["H", "2a", 0.036, 0.4837, 0.1794], ["H", "2a", 0.0423, 0.9353, 0.0748], ["H", "2a", 0.0894, 0.6753, 0.6107], ["H", "2a", 0.1364, 0.9936, 0.297], ["H", "2a", 0.173, 0.2586, 0.8709], ["H", "2a", 0.2098, 0.3579, 0.0171], ["H", "2a", 0.2429, 0.6822, 0.2322], ["H", "2a", 0.3218, 0.9484, 0.1412], ["H", "2a", 0.3693, 0.2334, 0.2417], ["H", "2a", 0.3886, 0.8665, 0.7415], ["H", "2a", 0.3945, 0.4151, 0.5873], ["H", "2a", 0.418, 0.6544, 0.4392], ["H", "2a", 0.4812, 0.286, 0.925], ["O", "2a", 0.0746, 0.6717, 0.92], ["N", "2a", 0.1452, 0.7436, 0.8131], ["Cl", "2a", 0.1907, 0.1287, 0.5776]]}}, "values": {"formation_energy_eV_per_atom": -0.034, "energy_above_hull_meV_per_atom": 270, "cohesive_energy_eV_per_atom": 5.03, "band_gap_eV": 4.09, "gap_is_direct": false, "least_direct_gap_eV": 4.13, "density_g_per_cm3": 1.45, "volume_Å3_per_atom": 9.45, "magnetic_order": "none", "covalent_groups_of_non_metals_per_formula_unit": {"C16H14ClNO": 1}, "dimensions_of_bonding": 0, "is_polar": true, "nearest_neighbours_Å": {"C–H": 1.08, "C–C": 1.39, "C–N": 1.44, "O–N": 1.44, "C–Cl": 1.75}, "neighbours": {"C1 and C6": "2 H at 1.09 Å (107 to 108° apart) and 2 C at 1.50 to 1.56 Å (C–C–C 103 to 110°)", "C2": "1 H at 1.09 Å, 1 N at 1.48 Å and 2 C at 1.51 and 1.56 Å", "C3": "1 H at 1.09 Å, 1 O at 1.45 Å and 2 C at 1.52 and 1.53 Å", "C4 and C10": "3 C at 1.39 to 1.51 Å", "C5, C8, C11, C12, C13, C14, C15 and C16": "1 H at 1.08 to 1.09 Å and 2 C at 1.39 Å (C–C–C 119 to 121°)", "C7": "2 C at 1.39 and 1.40 Å (123° apart) and 1 Cl at 1.75 Å", "C9": "2 C at 1.39 and 1.40 Å and 1 N at 1.44 Å", "H1, H2, H3, H4, H5, H6, H7, H8, H9, H10, H11, H12, H13 and H14": "1 C at 1.08 to 1.09 Å", "O": "1 N at 1.44 Å and 1 C at 1.45 Å (N–O–C 104°)", "N": "2 C at 1.44 and 1.48 Å and 1 O at 1.44 Å", "Cl": "1 C at 1.75 Å"}, "lowest_mixture_of_other_formulas": [{"formula": "C", "share_of_atoms": 0.424}, {"formula": "CH4", "space_group": "I-43m", "share_of_atoms": 0.303, "formation_energy_eV_per_atom": -0.258, "structure_is_from": "the Materials Project"}, {"formula": "NH4Cl", "space_group": "P-43m", "share_of_atoms": 0.182, "formation_energy_eV_per_atom": -0.706, "structure_is_from": "the Materials Project"}, {"formula": "H2O", "space_group": "R-3", "share_of_atoms": 0.091, "formation_energy_eV_per_atom": -1.067, "structure_is_from": "the Materials Project"}], "energy_above_that_mixture_meV_per_atom": 270}, "measured": ["Measured at 120 K: a = 8.856 Å, b = 7.358 Å, c = 9.962 Å and β = 101.62° (Acta Crystallographica C, 2009; COD 2017281). The relaxed volume is 1.9% smaller. In the measured cell, the relaxed fractional coordinates put every atom but H within 0.07 Å of its measured place, and every H within 0.20 Å. A measured place of H is often rough, above all where it was found with X-rays, which hardly see H and put it too near the atom that it is bonded to."], "notes_on_the_results": {"notes": ["DFT reaches this structure both by itself and after a learned potential has taken the relaxation's first steps. No distortion of lower symmetry was looked for, except any that an order of spins or orbitals brings, so the crystal may be unstable against one.", "The strongest bonds, judged by their lengths, form separate C₁₆H₁₄ONCl groups, and the shortest contact between those is H–H at 2.06 Å. Between atoms other than H it is C–O at 3.28 Å.", "No moments survive from a start with parallel spins.", "The band gap is indirect, from the zone-boundary point k = (0.5, 0, −0.5) to a point near k = (0, 0.39, 0.06). The least direct gap lies at a point near k = (0, 0.36, 0). Here k is in the reciprocal axes of the conventional cell."]}, "run_times": {"relaxation_and_ground_state": ["The learned potential PET-MAD, first guess at the structure, which DFT may not use (66 atoms): 30 s on 4 vCPUs (Intel Xeon).", "r²SCAN+rVV10 single point, 2 runs (66 atoms, 18 k-points, spin-polarised): 18 to 37 s each on 16 vCPUs.", "r²SCAN+rVV10 relaxation, 3 runs (66 atoms): from 19 s (12 k-points, 11 steps) to 46 s (18 k-points, 13 steps) on 16 vCPUs (AMD EPYC), summing to 96 s.", "r²SCAN+rVV10 single point with band energies, 2 runs (66 atoms, 18 k-points): 29 s (bands at 46 k-points) and 44 s (bands at 70 k-points) on 16 vCPUs (AMD EPYC).", "Together these used 62 vCPU-minutes."]}}